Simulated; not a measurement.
{"formula": "K3H2Cl", "space_group": "P-3m1", "property": "electric field gradients and quadrupole couplings", "method": {"name": "r²SCAN+rVV10", "program": "dft", "known_error": "In our tests on 74 crystals, 83 quadrupole couplings of various elements lay typically 10% from the measured ones, and within 25% four times in five, though small ones can be far off."}, "notes": ["The gradients are for atoms at rest. Vzz is the tensor's principal value of largest size. A coupling is the size of eQVzz/h, for the isotope's tabulated quadrupole moment Q (Stone, IAEA, INDC(NDS)-0833, 2021). A site's number counts its element's sites in the structure's order.", "Our tests had no ²H.", "The remaining notes are on the crystal's structure and ground state.", "The gap in r²SCAN+rVV10 is typically 20 to 30% too narrow, by our tests."], "values": {"sites": {"K1": {"Vzz_1e21_V_per_m2": 0.68, "asymmetry": 0.0, "isotope": "39K", "quadrupole_coupling_size_MHz": 0.99, "highest_NQR_line_MHz": 0.495}, "K2": {"Vzz_1e21_V_per_m2": -0.28, "asymmetry": 0.0, "isotope": "39K", "quadrupole_coupling_size_MHz": 0.407, "highest_NQR_line_MHz": 0.204}, "H": {"Vzz_1e21_V_per_m2": -0.013, "asymmetry": 0.0, "isotope": "2H", "quadrupole_coupling_size_MHz": 0.0009, "highest_NQR_line_MHz": 0.0007}, "Cl": {"Vzz_1e21_V_per_m2": 1.38, "asymmetry": 0.0, "Vzz_axis": "along c", "isotope": "35Cl", "quadrupole_coupling_size_MHz": 2.73, "highest_NQR_line_MHz": 1.37}}}, "structure": {"cell": {"a": 4.135, "c": 10.177}, "sites": [["K", "1a", 0, 0, 0], ["K", "2d", "1/3", "2/3", 0.3109], ["H", "2d", "1/3", "2/3", 0.8445], ["Cl", "1b", 0, 0, 0.5]], "relaxed_in": "r²SCAN+rVV10", "starting_structure": "a calculated one from the Open Quantum Materials Database"}, "ground_state": {"method": "r²SCAN+rVV10", "program": "dft", "energy_above_hull_meV_per_atom": 13, "magnetic_order": "none"}, "notes_on_the_results": {"notes": ["By Löwdin's projections, Cl's p orbital along the axis of Vzz holds 1.93 electrons, and the two across it 1.94 each on average. These counts move charge from anions to cations, so they compare only between sites with like neighbours, and to about 0.03 electron. In our tests an imbalance of under 0.2 electron followed the gradient poorly."]}, "run_times": {"this_property": ["r²SCAN+rVV10 single point with electric field gradients (6 atoms, 243 k-points): 13 s on 4 vCPUs (Intel Xeon).", "r²SCAN+rVV10 single point (6 atoms, 243 k-points): 13 s on 4 vCPUs (Intel Xeon).", "Together these used 1.7 vCPU-minutes."]}}